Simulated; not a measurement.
{"formula": "HgCd2O3", "space_group": "Imm2", "property": "dielectric response", "method": {"name": "r²SCAN perturbation theory, at 0 K", "program": "dft", "known_error": "In our tests against measurements, in r²SCAN, electronic permittivities were typically 5% off (81 crystals)."}, "notes": ["HSE06, or a U, can also open a gap in a crystal that is really a metal, and an insulator's response then doesn't apply to it.", "The remaining notes are on the crystal's structure and ground state.", "The ground state's two gaps alone don't show whether spin–orbit coupling has inverted the bands."], "caution": "The crystal's structure or ground state is in some doubt; see the notes after the results.", "values": {"static_permittivity": null, "electronic_permittivity": null, "ionic_permittivity": null, "refractive_index": null, "principal_refractive_indices": null, "birefringence": null, "reflectance_below_the_gap": null, "electronic_polarisability_Å3_per_formula_unit": null, "static_permittivity_tensor": null, "electronic_permittivity_tensor": null, "born_charges_e": null, "infrared_active_frequencies_cm-1": null, "permittivity_that_each_adds": null, "other_optical_frequencies_cm-1": null, "highest_polar_longitudinal_frequency_cm-1": null}, "structure": {"cell": {"a": 3.616, "b": 10.871, "c": 5.12}, "sites": [["Hg", "2a", 0, 0, 0], ["Cd", "4d", 0, 0.3329, 0.0072], ["O", "2b", 0, 0.5, 0.7689], ["O", "4d", 0, 0.1714, 0.7496]], "relaxed_in": "r²SCAN", "starting_structure": "a calculated one from the Alexandria database"}, "ground_state": {"method": "r²SCAN", "program": "dft", "energy_above_hull_meV_per_atom": 136, "magnetic_order": "none"}, "notes_on_the_results": {"notes": ["No permittivity is given. In r²SCAN the crystal has no gap, so it screens a steady field completely.", "The crystal has no gap in r²SCAN, and a separate run found one of 0.31 eV in HSE06. Band gap in HSE06, with spin–orbit coupling: 0.25 eV, against 0.31 eV without it.", "The remaining notes are on the crystal's structure and ground state.", "Another structure of this formula, one from Alexandria in space group R-3m, lies 130 meV per atom below the crystal.", "The ground state's bands, in r²SCAN, touch or overlap only slightly, and that functional can close a real gap."]}}